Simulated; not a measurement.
{"formula": "BiInSnBr6", "space_group": "P-31c", "property": "refractive index and optical absorption", "method": {"name": "r²SCAN+rVV10 by independent particles, moved to HSE06's gap, without excitons, local fields, phonons or spin–orbit coupling", "program": "dft", "known_error": "In our tests on 54 crystals with direct gaps over 1.2 eV, it missed the refractive index measured below the gap by 3% on average, while Abbe numbers were about a quarter too high, and absorption near the edge was often only half the measured."}, "notes": ["If p, d or f levels of Bi form a band edge, spin–orbit coupling mixes them, which can shrink the spread between polarisations.", "The onsets share the error of HSE06's gap. In our tests on 56 compounds of Tl, Pb or Bi, HSE06 without spin–orbit coupling missed the measured gap by 0.5 eV on average, and was usually too wide.", "The remaining notes are on the crystal's structure and ground state.", "Without spin–orbit coupling, the gap in r²SCAN+rVV10 of a compound of Pb, Bi or Po can be far wider than the real one, as it is in PbTe and Bi₂Te₃.", "With spin–orbit coupling a gap in r²SCAN+rVV10 is usually too narrow, so it needn't be nearer the real one than the gap without."], "caution": "Some of these results are doubtful; see the notes after them.", "values": {"refractive_index_at_long_wavelengths": 2.3, "electronic_permittivity": 5.27, "refractive_index_at_589_nm": 2.55, "refractive_index_at_589_nm_by_polarisation": {"across c": 2.5, "along c": 2.63}, "birefringence_at_long_wavelengths": 0.005, "birefringence_at_589_nm": 0.126, "abbe_number": null, "onset_of_direct_absorption_at_1_per_μm_eV": 2.19, "onset_above_band_gap_eV": 0.14, "onset_of_direct_absorption_at_10_per_μm_eV": 3.04, "direct_absorption_at_589_nm_per_μm": 0.65, "efficiency_of_an_ideal_solar_cell_0.5_μm_thick_by_direct_absorption_percent": 17.1}, "structure": {"cell": {"a": 7.457, "c": 13.749}, "sites": [["Bi", "2c", "1/3", "2/3", 0.25], ["In", "2b", 0, 0, 0], ["Sn", "2d", "2/3", "1/3", 0.25], ["Br", "12i", 0.011, 0.367, 0.1269]], "relaxed_in": "r²SCAN+rVV10", "starting_structure": "a calculated one from the Alexandria database"}, "ground_state": {"method": "r²SCAN+rVV10", "program": "dft", "energy_above_hull_meV_per_atom": 78, "magnetic_order": "none"}, "notes_on_the_results": {"notes": ["Every transition is moved up by 0.37 eV, which makes the least direct gap 2.05 eV, as in HSE06. That is also its band gap.", "The transition across r²SCAN+rVV10's least direct gap, at Γ, is allowed: its Kane energy 2|p|²/m is 1.29 eV, as a mean over polarisations (0.00 across c and 3.9 along c).", "Some polarisation reaches 1 per μm at 2.07 eV, and at 2.66 eV all of them do, a spread of 0.60 eV. By axis, it is first reached at 2.66 eV across c and 2.07 eV along c.", "Up to 9 eV, the mean ε₂, smoothed by 0.1 eV, has peaks of 4.7 at 3.5 eV, 11 at 4.8 eV and 2.4 at 7.8 eV.", "Light of 589 nm lies above the direct gap, so the index there is the real part of a complex one, which we haven't tested and which can change fast with the wavelength. The mean index rises by 0.1853 from 656 to 486 nm, for an Abbe number of 8.3, which doesn't count, since the crystal absorbs at or near those wavelengths.", "Sunlight (AM1.5G) offers 13.6 mA/cm² above the band gap of 2.05 eV, of which a film 500 nm thick on a mirror, with no reflection at its front, absorbs 10.6. With only the radiative loss of a perfect absorber with that gap, a film's efficiency would be 17.1%.", "Spin–orbit coupling, which is left out, narrows the least direct gap by 0.82 eV, and may move the onsets by as much. The absorption at 589 nm could then be much stronger. A solar cell's efficiency could be far from this one."]}, "run_times": {"this_property": ["HSE06 single point with band energies (18 atoms, 18 k-points, bands at 3 k-points): 25 s on 32 vCPUs (Intel Xeon).", "r²SCAN+rVV10 single point with independent-particle optics (18 atoms, 32 k-points, 196 bands, k·p interpolation between the k-points): 2.7 min on 4 vCPUs (Intel Xeon).", "r²SCAN+rVV10 single point with independent-particle optics (18 atoms, 32 k-points, 1 k-point for the optics, 38 empty bands): 73 s on 4 vCPUs (Intel Xeon).", "Together these used 29 vCPU-minutes."]}}